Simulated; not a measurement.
{"formula": "Rb2K3InI6", "space_group": "C2/m", "property": "refractive index and optical absorption", "method": {"name": "r²SCAN+rVV10 by independent particles, moved to HSE06's gap, without excitons, local fields, phonons or spin–orbit coupling", "program": "dft", "known_error": "In our tests on 54 crystals with direct gaps over 1.2 eV, it missed the refractive index measured below the gap by 3% on average, while Abbe numbers were about a quarter too high, and absorption near the edge was often only half the measured."}, "notes": ["If p, d or f levels of I form a band edge, spin–orbit coupling mixes them, which can shrink the spread between polarisations.", "The onsets share the error of HSE06's gap. In our tests on 31 oxides and halides of Zn, Cd, Ga, In, Ge, Sn or Sb, HSE06's gap was nearly always narrower than the measured one, by 0.55 eV on average.", "Coordinates of k are in the reciprocal axes of the conventional cell.", "The remaining notes are on the crystal's structure and ground state.", "The gap of a halide in r²SCAN+rVV10 is typically 25 to 35% too narrow, by our tests."], "caution": "Some of these results are doubtful; see the notes after them.", "values": {"refractive_index_at_long_wavelengths": 1.84, "electronic_permittivity": 3.38, "refractive_index_at_589_nm": 1.9, "refractive_index_at_589_nm_by_polarisation": {"at 43° from c": 1.9, "along b": 1.9, "at 29° from a": 1.91}, "birefringence_at_long_wavelengths": 0.009, "birefringence_at_589_nm": 0.011, "abbe_number": 17, "onset_of_direct_absorption_at_1_per_μm_eV": 3.79, "onset_above_band_gap_eV": 0.03, "onset_of_direct_absorption_at_10_per_μm_eV": 4.23, "direct_absorption_at_589_nm_per_μm": 0, "efficiency_of_an_ideal_solar_cell_0.5_μm_thick_by_direct_absorption_percent": 0.3}, "structure": {"cell": {"a": 21.891, "b": 5.006, "c": 10.049, "beta": 103.67}, "sites": [["Rb", "4i", 0.3347, 0, 0.1694], ["K", "2a", 0, 0, 0], ["K", "4i", 0.3325, 0, 0.6659], ["In", "2c", 0, 0, 0.5], ["I", "4i", 0.1643, 0, 0.0899], ["I", "4i", 0.1657, 0, 0.5736], ["I", "4i", 0.4964, 0, 0.7465]], "relaxed_in": "r²SCAN+rVV10", "starting_structure": "a calculated one from the Alexandria database"}, "ground_state": {"method": "r²SCAN+rVV10", "program": "dft", "energy_above_hull_meV_per_atom": 16, "magnetic_order": "none"}, "notes_on_the_results": {"notes": ["Every transition is moved up by 0.42 eV, which makes the least direct gap 3.77 eV, as in HSE06. That is also its band gap, to within 0.02 eV.", "The transition across r²SCAN+rVV10's least direct gap, at the zone-boundary point k = (1, 0, −0.5), is allowed: its Kane energy 2|p|²/m is 1.05 eV, as a mean over polarisations.", "Some polarisation reaches 1 per μm at 3.77 eV, and at 4.16 eV all of them do, a spread of 0.39 eV. The first polarisation lies at 5° from c and the last along b, 90° apart.", "Up to 11 eV, the mean ε₂, smoothed by 0.1 eV, has peaks of 2.5 at 4.5 eV, 4.6 at 5.7 eV, 4.2 at 7.3 eV and 4.0 at 8.6 eV.", "Spin–orbit coupling, which is left out, narrows the least direct gap by 0.10 eV, and may move the onsets by as much."]}, "run_times": {"this_property": ["HSE06 single point with band energies (12 atoms, 10 k-points, bands at 6 k-points): 49 s on 16 vCPUs (Intel Xeon).", "r²SCAN+rVV10 single point with independent-particle optics (12 atoms, 36 k-points, 168 bands, k·p interpolation between the k-points): 2.6 min on 4 vCPUs (Intel Xeon).", "r²SCAN+rVV10 single point with independent-particle optics (12 atoms, 36 k-points, 1 k-point for the optics, 34 empty bands): 81 s on 4 vCPUs (Intel Xeon).", "Together these used 29 vCPU-minutes."]}}